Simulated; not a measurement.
{"formula": "Sc4InC2As", "space_group": "P-6m2", "property": "optical response and colour of a metal", "method": {"name": "r²SCAN", "program": "dft", "known_error": "In our tests on 21 metals, its reflectance near 633 nm missed the measured one by 4 percentage points in the median, but by 19 to 28 in copper, TiN and AuAl₂, and in an earlier test by 38 in VN."}, "notes": ["The spectrum is that of independent particles, without local fields or spin–orbit coupling. The free electrons' damping isn't calculated, but taken as 0.1 eV. The transitions between bands are smeared by 0.1 eV, and their lifetimes, which would smooth peaks and dips, are left out.", "A reflectance is a flat surface's at normal incidence, and the colour is that of its mirror reflection in daylight. They and ε are means over polarisations. The film is free-standing and has that mean ε, and the sunlight is AM1.5G. The sphere is far smaller than the wavelength, and a value for a range is a mean over photon energy.", "The lowest plasmon is taken as the first energy at which ε₁ rises through zero with an ε₂ under 2, or under 5 if that zero is sharp. The strongest peak of energy loss can lie far higher. Over 8 eV ε₁ often grazes zero, so the plasmon can be many eV wide, and another zero could have counted. Its energy hasn't been tested against measurement."], "structure": {"cell": {"a": 3.366, "c": 14.232}, "sites": [["Sc", "2g", 0, 0, 0.3557], ["Sc", "2h", "1/3", "2/3", 0.1836], ["In", "1a", 0, 0, 0], ["C", "2i", "2/3", "1/3", 0.2687], ["As", "1d", "1/3", "2/3", 0.5]], "relaxed_in": "r²SCAN", "starting_structure": "a calculated one from the Open Quantum Materials Database"}, "values": {"unscreened_plasma_energy_of_free_electrons_eV": 4.63, "least_unscreened_plasma_energy_over_polarisations_eV": 0.14, "polarisation_of_plasmon_and_onset": "across c", "lowest_plasmon_eV": 13.14, "interband_onset_eV": null, "reflectance_percent": {"450 nm": 42, "550 nm": 49, "633 nm": 53, "650 nm": 53}, "permittivity_at_633_nm": {"ε1": 0.92, "ε2": 14}, "interband_ε2": {"0.5 eV": 4.5, "0.75 eV": 9.2, "1 eV": 19, "1.25 eV": 17, "1.5 eV": 15, "2 eV": 13, "3 eV": 8.2, "5 eV": 7.9}, "colour_CIELAB": {"L*": 76, "a*": 0, "b*": 7, "C*": 7}, "sunlight_absorbed_by_an_opaque_piece_percent": 47, "daylight_through_a_10_nm_film_percent": 35, "width_of_hyperbolic_range_eV": 0.54, "absorption_of_a_small_sphere_in_water_um2_per_um3": {"400 to 700 nm": 22, "700 to 1350 nm": 5.8}, "mean_interband_ε2_from_800_to_2500_nm": 14}, "ground_state": {"method": "r²SCAN", "program": "dft", "energy_above_hull_meV_per_atom": 76, "magnetic_order": "none"}, "notes_on_the_results": {"notes": ["The free electrons' plasma energy is 4.63 eV (5.7 across c and 0.1 along c). The plasmon is given for light polarised across c, where the crystal conducts best. That polarisation's ε₁ first rises through zero at 2.91 eV, but with an ε₂ of 7.1 that is too damped to count as a plasmon. The lowest zero that is sharp, or has little loss, is the plasmon at 13.14 eV.", "Up to 8 eV, the mean ε₂ of the transitions between bands has local peaks of 20 at 1.1 eV, 9.7 at 4.4 eV and 5.2 at 7.6 eV. For light polarised across c, the ε₂ of the transitions between bands is already over 1 at 0.3 eV, the lowest energy that is looked at, so no onset is given. A clear window, in which it stays under 1 just above the plasmon, is looked for only where the plasmon lies under 5 eV.", "At 633 nm, by axis, ε is −5.6 + 13i across c and 14 + 14i along c. Depending on the polarisation, it reflects 57% across c and 43% along c, a contrast of 14 points.", "The absorption of a small sphere of it in water has no strong, clear peak between 0.5 and 5 eV, but rises to 57 μm² per μm³ by 5 eV. The sphere's plasmon needs ε₁ near −3.5 and a small ε₂.", "From 0.3 eV, the lowest energy that is looked at, to 0.84 eV the crystal is hyperbolic: ε₁ is negative for one polarisation and positive for another, and in both larger in size than ε₂. The loss matters least at 0.50 eV, where ε is −103 + 29i across c and 24 + 5.6i along c. Its upper end is set by the negative ε₁, and just beyond it ε is −16 + 18i across c."]}, "run_times": {"this_property": ["r²SCAN single point with independent-particle optics (8 atoms, 507 k-points, 104 bands, k·p interpolation between the k-points): 76 s on 4 vCPUs (AMD EPYC)."]}}